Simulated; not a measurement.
{"material": "amorphous Ge₃₄Sb₁₅Te₅₁", "nominal_atomic_percent": {"Ge": 34.0, "Sb": 15.0, "Te": 51.0}, "how_its_cells_were_made": "A learned potential (a NEP) cooled 6 melts of about 100 atoms (starting temperature 1200 K) at 0.7 to 2.1 K/ps, under 0.3 GPa, and another, PET-MAD, annealed them. VASP, in r²SCAN+rVV10 without spin, then relaxed each glass's atoms and volume at 0 K. The melts were cooled under a load, which was chosen to bring six trial glasses near their measured densities. So fast a quench leaves more disorder than a real glass has, and the composition may really crystallise or unmix.", "cell": "Number 4 of 6. One cell's values scatter about the glass's.", "atoms_in_the_cell": {"Ge": 35, "Sb": 16, "Te": 53}, "structure": {"method": "A learned potential's quench, last relaxed in r²SCAN+rVV10 by our DFT code.", "cubic_cell_side_angstrom": 14.882, "positions_angstrom": {"Ge": [[2.02, 6.06, 9.11], [5.03, 14.32, 2.66], [7.28, 9.95, 10.9], [0.3, 2.11, 8.35], [5.51, 3.24, 10.85], [0.7, 14.8, 7.11], [11.87, 1.33, 6.47], [12.8, 3.97, 9.97], [6.18, 1.37, 12.4], [9.97, 1.21, 8.48], [9.98, 2.9, 2.39], [13.31, 6.13, 11.26], [0.86, 11.66, 9.04], [3.45, 5.39, 5.38], [8.67, 9.94, 0.62], [9.89, 14.09, 0.11], [6.37, 2.58, 4.49], [8.95, 12.7, 3.64], [11.1, 1.61, 12.02], [3.32, 4.28, 14.41], [3.24, 11.63, 5.8], [8.22, 0.83, 5.11], [9.42, 10.46, 4.85], [2.68, 2.1, 3.0], [8.61, 13.56, 12.47], [0.99, 0.1, 4.57], [2.22, 3.61, 8.69], [14.55, 6.55, 5.43], [10.43, 7.17, 3.04], [13.04, 11.87, 6.27], [4.71, 10.39, 7.59], [0.11, 12.41, 14.04], [5.86, 10.88, 3.18], [5.69, 6.77, 9.12], [4.11, 3.77, 7.13]], "Sb": [[12.23, 14.28, 3.14], [0.68, 5.99, 1.86], [13.52, 10.0, 11.14], [3.63, 7.35, 10.82], [6.45, 4.2, 8.44], [14.72, 6.55, 13.51], [0.98, 9.07, 12.61], [12.48, 8.32, 6.66], [4.33, 12.89, 13.9], [8.85, 9.2, 7.26], [5.16, 6.17, 3.46], [0.51, 14.43, 0.9], [1.6, 0.97, 13.51], [9.81, 6.22, 14.09], [8.24, 4.57, 11.84], [12.55, 3.07, 1.49]], "Te": [[5.43, 5.22, 12.6], [8.52, 0.74, 1.95], [7.43, 1.07, 7.82], [8.62, 5.14, 1.67], [5.74, 8.07, 6.8], [0.6, 10.43, 6.64], [3.26, 10.07, 9.77], [11.91, 4.34, 13.88], [13.52, 13.7, 8.29], [1.37, 4.22, 4.3], [5.89, 12.86, 4.96], [12.55, 5.44, 3.25], [9.27, 10.88, 12.29], [11.04, 8.46, 0.68], [6.6, 12.55, 1.15], [2.81, 12.85, 1.69], [13.39, 3.79, 7.39], [10.01, 2.94, 5.14], [11.31, 10.46, 8.24], [4.34, 0.9, 14.47], [3.21, 6.7, 0.75], [13.91, 1.74, 10.77], [1.08, 2.98, 0.82], [10.37, 14.29, 10.49], [14.6, 7.32, 9.32], [6.06, 13.83, 11.37], [13.75, 1.73, 4.32], [10.2, 6.71, 6.67], [0.56, 10.12, 0.26], [14.46, 12.71, 3.87], [11.85, 9.57, 4.17], [3.2, 2.06, 10.51], [7.12, 5.0, 5.29], [2.76, 13.51, 8.19], [0.51, 8.27, 3.57], [8.0, 7.54, 10.17], [11.43, 7.92, 11.54], [5.34, 9.72, 12.72], [10.21, 3.65, 9.73], [1.58, 4.75, 12.31], [10.86, 12.07, 1.7], [5.08, 3.51, 2.27], [10.73, 13.68, 5.54], [6.86, 11.52, 8.79], [2.16, 7.25, 6.68], [4.23, 1.55, 5.79], [8.51, 2.22, 13.41], [12.18, 0.5, 14.43], [3.63, 9.66, 3.52], [1.84, 13.04, 12.13], [6.84, 8.15, 14.46], [12.75, 12.21, 12.7], [7.8, 9.01, 3.21]]}}, "density": {"method": "The volume that VASP's r²SCAN+rVV10 gave after the learned potential's quench.", "known_error": "It was about 4% under the measured density in 32 chalcogenide glasses and films.", "g_per_cm3": 5.67}, "thermal_conductivity": {"method": "Calculated by the harmonic theory of Allen and Feldman, in r²SCAN+rVV10 without spin, by our plane-wave PAW DFT code. That relaxed the cell's atoms again at its volume, to 0.003 eV/Å, and found its force constants by perturbation theory, at 300 eV and Γ. They were interpolated to 4×4×4 wavevectors. The long-ranged forces of the Born charges are left out in this cell, where the filled and empty levels at that k-point, which may be a defect's, lie within 0.5 eV, and the levels there are smeared by 0.05 eV. A mode's diffusivity sums its couplings to the others by the heat flux, and we gave that sum's delta function a Gaussian's standard deviation of 0.29 meV, which is four spacings of the lower half of the modes. The modes have Bose–Einstein statistics, and the structure is frozen at every temperature. Anharmonicity, the long free paths of sound waves, any electrons' heat and a film's interfaces are left out.", "known_error": "It usually reads low, and it failed its check on changes. For about 35 chalcogenide glasses and films at room temperature, it gave a median of about 0.75 of the measured value, and 0.6 to 1.15 for eight in ten. Most bulk selenides read about 0.7, as did Ge₂Sb₂Te₅, the best-measured film, while one laboratory's films and two Te-rich glasses mostly read high. It followed the changes among bulk Ge–Ga–Se glasses, but among like tellurides it did worse than assuming none. Other temperatures are unchecked, and many such glasses soften or crystallise below 600 K.", "at_300_k_w_per_m_k": 0.162, "along_x_y_and_z_at_300_k_w_per_m_k": [0.172, 0.156, 0.157], "by_temperature_w_per_m_k": {"100 K": 0.151, "150 K": 0.158, "200 K": 0.16, "250 K": 0.161, "300 K": 0.162, "400 K": 0.163, "500 K": 0.163, "600 K": 0.163}}, "notes_on_the_results": {"remarks": ["2 of the 6 melts showed Bragg peaks at first, and ended amorphous only when cooled again, faster."]}, "run_times": ["r²SCAN+rVV10 relaxation, perturbation theory and Allen–Feldman sums in our DFT code (104 atoms): 3,234 s on 16 vCPUs (AMD EPYC)."]}